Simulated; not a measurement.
{"guest": "Zn", "face": "Ti₅Si₃(0001)", "about": "Zn in place of Ti, from the face inwards. That bears on whether it gathers at the face of a growing film of Ti5Si3, or is buried in it. The face was cut from the crystal with a = 7.44, c = 5.10 Å, with Si and Ti outermost. In r²SCAN+rVV10 a thinner clean slab has a lower magnetic state, which isn't used.", "method": "Plane-wave PAW DFT in VASP 6.6.1, with its usual datasets at 450 eV. rev-vdW-DF2 made the structures, from the proposals of the learned potential PET-MAD. RPBE, BEEF-vdW and r²SCAN+rVV10 are single points on those, with all lengths scaled to each one's own lattice. The face is an ideal one, in a small cell with no other defect, and energies are electronic unless they say otherwise. The slab is Ti28Si18, 12.8 Å thick with its lowest 16 atoms held, in a cell of 0.48 nm² by 26.3 Å. Its k-mesh is 3×3 for structures and 5×5 for energies, which are extrapolated from a Gaussian smearing of 0.2 eV, and have a dipole correction. The slab's runs have no spin, and each state was tested for a magnet from one start in rev-vdW-DF2. Against rev-vdW-DF2's, lengths are +1.1% in RPBE, +0.2% in BEEF-vdW, +0.0% in r²SCAN+rVV10. The guest is counted from solid Zn, and the atom that it replaces from solid Ti, which needn't be in equilibrium with this compound.", "search": "One Ti atom was replaced in each of 4 of its planes, which belong to 2 unlike sublattices. Energies are compared within each. At each site, PET-MAD relaxed 32 starts up to 1.5 Å off the site, and DFT the lowest one or two that stayed within 2.4 Å of it and left the other atoms on theirs. Any structure in which whole planes of the film had slid was set aside, even if lower, since these values are for the unfaulted film. The guest may be lower between the atoms, on top of the face, or where a neighbour has filled the site, none of which is sought here, and nor is any barrier.", "known_errors": ["Our check against measurements, mostly quoted ones, had only lone atoms in pure metals, with no halogen and only two on a lattice site. It added the interstitials' zero-point energies. For the deepest H's energy against the enthalpy of solution in the bulk, in 14 cases (H), rev-vdW-DF2 was off by a mean 0.11 eV (24% of their mean size), and by 21% in the changes between them, which met our mark. The first figure is 42% in RPBE, 52% in BEEF-vdW and 23% in r²SCAN+rVV10. For the face's state against the deepest, beside the enthalpy of segregation, in 15 cases (C, S, Si and H), rev-vdW-DF2 was off by a mean 0.29 eV (23% of their mean size), and by 56% in the changes between them, which missed our mark. The first figure is 25% in RPBE, 25% in BEEF-vdW and 30% in r²SCAN+rVV10. Those on a lattice site were off by 0.70 eV (50%) and 0.75 eV (79%), against measurements that we had marked beforehand as weak.", "In random samples, the differences between a case's states and tops moved by a mean 0.01 eV (1% of their mean size) and at most 0.10 eV, in 174 cases, with two more k-points each way in rev-vdW-DF2. Lone atoms' formation energies then moved by a mean 0.01 eV (1% of their mean size) and at most 0.14 eV, in 171 cases. The Bader charges' grid wasn't tested.", "Our DFT code, a second code with its own datasets, differed on the energies between states and tops by a mean 0.02 eV (1% of their mean size) and at most 0.14 eV, in 122 cases, and in r²SCAN+rVV10 by a mean 0.02 eV (1% of their mean size) and at most 0.15 eV, in 122 cases. It didn't repeat the formation energies.", "On lattice sites, a larger slab moved those differences in rev-vdW-DF2 by a mean 0.11 eV (13% of their mean size) and at most 0.53 eV, in 18 cases, and the formation energies by a mean 0.09 eV (5% of their mean size) and at most 0.59 eV, in 20 cases.", "Between the atoms, a larger slab moved those differences in rev-vdW-DF2 by a mean 0.08 eV (4% of their mean size) and at most 0.37 eV, in 9 cases, and the formation energies by a mean 0.05 eV (4% of their mean size) and at most 0.20 eV, in 9 cases.", "With three times the starts, on the same potential, 1 of 119 states and 1 of 15 tops were new or over 0.05 eV lower."], "sites": [{"site_under_the_outermost_atoms_Å": 0.2, "sublattice": "A", "the_guest_lies": "in the site", "formation_energy_eV": {"rev-vdW-DF2": 0.42, "RPBE": 0.47, "BEEF-vdW": 0.44, "r²SCAN+rVV10": 0.54, "range": "0.12 eV, 26% of their mean size", "signs": "agree"}, "energy_over_that_at_5.1_Å_eV": {"rev-vdW-DF2": -1.32, "RPBE": -1.24, "BEEF-vdW": -1.31, "r²SCAN+rVV10": -1.39, "range": "0.15 eV, 11% of their mean size", "signs": "agree"}, "in_rev-vdW-DF2": {"move_off_the_site_Å": 0.3, "height_over_the_clean_face's_outermost_atoms_Å": -0.33, "nearest_neighbours_Å": {"Si": [2.58, 2.58, 2.66, 3.06], "Ti": [2.9, 2.9, 2.97, 2.97, 3.07, 3.07]}, "bader_charge_e": -0.19, "largest_move_of_a_film_atom_Å": 0.11, "it_and_its_neighbours_Å": "Zn 0.00 0.00 -0.33; Si -0.13 -2.56 -0.06; Si -0.13 2.56 -0.06; Si 1.33 0.00 -2.64; Ti -0.73 -1.60 -2.64; Ti -0.73 1.60 -2.64; Ti -2.50 -1.60 -0.20; Ti -2.50 1.60 -0.20; Si 3.04 0.00 0.03; Ti 2.12 -2.09 -1.11; Ti 2.12 2.09 -1.11"}}, {"site_under_the_outermost_atoms_Å": 1.1, "sublattice": "B", "the_guest_lies": "beside or over the vacancy, rather than in it", "formation_energy_eV": {"rev-vdW-DF2": 1.67, "RPBE": 1.64, "BEEF-vdW": 1.74, "r²SCAN+rVV10": 1.81, "range": "0.17 eV, 10% of their mean size", "signs": "agree"}, "energy_over_that_at_3.8_Å_eV": {"rev-vdW-DF2": 0.1, "RPBE": 0.06, "BEEF-vdW": 0.12, "r²SCAN+rVV10": 0.15, "range": "0.09 eV, 84% of their mean size", "signs": "agree"}, "in_rev-vdW-DF2": {"move_off_the_site_Å": 1.09, "height_over_the_clean_face's_outermost_atoms_Å": -0.04, "nearest_neighbours_Å": {"Si": [2.37, 2.37, 2.37], "Ti": [2.86, 2.86, 2.87]}, "bader_charge_e": -0.1, "largest_move_of_a_film_atom_Å": 0.13, "it_and_its_neighbours_Å": "Zn 0.00 0.00 -0.04; Si 1.50 -1.83 -0.02; Si 0.84 2.22 -0.02; Si -2.34 -0.39 -0.02; Ti -1.88 2.15 -0.25; Ti 2.80 0.56 -0.25; Ti -0.92 -2.71 -0.25"}}, {"site_under_the_outermost_atoms_Å": 3.8, "sublattice": "B", "the_guest_lies": "in the site", "formation_energy_eV": {"rev-vdW-DF2": 1.57, "RPBE": 1.58, "BEEF-vdW": 1.61, "r²SCAN+rVV10": 1.66, "range": "0.09 eV, 6% of their mean size", "signs": "agree"}, "in_rev-vdW-DF2": {"move_off_the_site_Å": 0.06, "height_over_the_clean_face's_outermost_atoms_Å": -3.79, "nearest_neighbours_Å": {"Si": [2.6, 2.6, 2.6, 2.67, 2.67, 2.67], "Ti": [2.6, 2.65, 3.12, 3.12, 3.12, 3.15, 3.16, 3.16]}, "bader_charge_e": -0.06, "largest_move_of_a_film_atom_Å": 0.03, "it_and_its_neighbours_Å": "Zn 0.00 0.00 -3.79; Si -1.50 -1.75 -2.59; Si 2.27 -0.42 -2.59; Si -0.77 2.17 -2.59; Ti 0.00 0.00 -6.39; Ti 0.00 0.00 -1.14; Si 1.47 -1.78 -5.13; Si 0.80 2.16 -5.13; Si -2.27 -0.39 -5.13; Ti 0.91 -2.73 -2.59; Ti 1.91 2.15 -2.59; Ti -2.82 0.58 -2.59; Ti 2.80 0.55 -5.13; Ti -0.93 -2.70 -5.13; Ti -1.88 2.15 -5.13"}}, {"site_under_the_outermost_atoms_Å": 5.1, "sublattice": "A", "the_guest_lies": "in the site", "formation_energy_eV": {"rev-vdW-DF2": 1.74, "RPBE": 1.72, "BEEF-vdW": 1.76, "r²SCAN+rVV10": 1.92, "range": "0.20 eV, 11% of their mean size", "signs": "agree"}, "in_rev-vdW-DF2": {"move_off_the_site_Å": 0.16, "height_over_the_clean_face's_outermost_atoms_Å": -5.13, "nearest_neighbours_Å": {"Si": [2.59, 2.59, 2.87, 2.88, 3.01], "Ti": [3.03, 3.03, 3.1, 3.1, 3.12, 3.12]}, "bader_charge_e": -0.12, "largest_move_of_a_film_atom_Å": 0.17, "it_and_its_neighbours_Å": "Zn 0.00 0.00 -5.13; Si -0.20 -2.59 -5.10; Si -0.20 2.59 -5.10; Si 2.87 0.00 -5.16; Si 1.25 0.00 -7.73; Si 1.32 0.00 -2.43; Ti -2.58 -1.58 -5.12; Ti -2.58 1.58 -5.12; Ti -0.76 -1.59 -7.69; Ti -0.76 1.59 -7.69; Ti -0.76 1.57 -2.55; Ti -0.76 -1.57 -2.55"}}], "run_times": ["rev-vdW-DF2 single points on a crystal at several volumes in VASP, 3 runs (2 to 16 atoms): 471 to 1,258 s each on 16 vCPUs (AMD EPYC, Intel Xeon).", "RPBE single points on a crystal at several volumes in VASP, 3 runs (2 to 16 atoms): 47 to 595 s each on 16 vCPUs (AMD EPYC).", "BEEF-vdW single points on a crystal at several volumes in VASP, 3 runs (2 to 16 atoms): 263 to 1,285 s each on 16 vCPUs (AMD EPYC, Intel Xeon).", "r²SCAN+rVV10 single points on a crystal at several volumes in VASP, 3 runs (2 to 16 atoms): 160 to 1,272 s each on 16 vCPUs (AMD EPYC, Intel Xeon).", "a search with the learned potential PET-MAD, 5 runs (46 atoms): 36 to 48 s each on 16 vCPUs (AMD EPYC, Intel Xeon).", "rev-vdW-DF2 relaxation of a slab in VASP, with the learned potential PET-MAD choosing the steps, 7 runs (46 atoms): 838 to 1,566 s each on 16 vCPUs (AMD EPYC, Intel Xeon).", "rev-vdW-DF2 single point on a slab in VASP, with Bader's charges by critic2, 5 runs (46 atoms): 1,152 to 3,051 s each on 16 vCPUs (AMD EPYC, Intel Xeon).", "RPBE, BEEF-vdW and r²SCAN+rVV10 single points on a slab in VASP, 5 runs (46 atoms): 3,146 to 8,110 s each on 16 vCPUs (AMD EPYC, Intel Xeon).", "rev-vdW-DF2 test for spin in VASP, 5 runs (46 atoms): 4,728 to 8,034 s each on 16 vCPUs (AMD EPYC, Intel Xeon)."]}